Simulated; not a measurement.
{"formula": "Ca2FeAgN", "space_group": "P4/mmm", "property": "magnetic ground state among collinear orders", "method": {"name": "r²SCAN", "program": "dft", "known_error": "On metals of V to Ni other than oxides and halides in our tests, it told rightly whether a magnet has a net moment or is an antiferromagnet in 82 of 96, made strong magnets' net moments 14% too large on average, and gave moments to 13 of 22 that have no magnetic order. Its competing phases and elements may have used any of our builds. Put on one zero, their energies agreed within 0.13 meV per atom in nine of ten, but about one magnetic run in fifty ended in another state."}, "notes": ["The moments are spins alone, and a site's is that within a sphere whose radius is about 0.4 of its atom's shortest bond.", "Plain r²SCAN's moments in the antiferromagnetic metals that we tested were about right where the measured ones are large, but 1 to 2 μB too high where those are about 2 μB or less. Plain r²SCAN also gives moments, small or large, to many metals that have no magnetic order.", "r²SCAN puts the magnetic metals Cr, Fe and Co too low in energy beside many of their compounds, so this crystal's energy above the hull may be too high."], "caution": "Some of these results are doubtful; see the notes after them.", "values": {"magnetic_order": "antiferromagnetic", "kind_of_order_is_decided_in_this_method": true, "net_moment_μB_per_formula_unit": 0.0, "site_moments_μB": {"Fe": [2.26, -2.26]}, "list_of_orders": [{"order": "the ground state's order (spins opposed in all of the Fe–Fe pairs at 3.73 Å, all at 5.05 Å and none at 7.15 Å)", "energy_meV_per_magnetic_atom": -233}, {"order": "spins opposed in all of the Fe–Fe pairs at 3.73 Å, half at 5.05 Å and half at 7.15 Å", "energy_meV_per_magnetic_atom": -226}, {"order": "spins opposed in all of the Fe–Fe pairs at 3.73 Å, half at 5.05 Å and all at 7.15 Å", "energy_meV_per_magnetic_atom": -226}, {"order": "spins opposed in all of the Fe–Fe pairs at 3.73 Å, 3/4 at 5.05 Å and half at 7.15 Å", "energy_meV_per_magnetic_atom": -226}, {"order": "parallel spins", "energy_meV_per_magnetic_atom": 0}]}, "structure": {"cell": {"a": 5.063, "c": 3.662}, "sites": [["Ca", "2e", 0, 0.5, 0.5], ["Fe", "1a", 0, 0, 0], ["Ag", "1c", 0.5, 0.5, 0], ["N", "1b", 0, 0, 0.5]], "relaxed_in": "r²SCAN", "starting_structure": "a calculated one from the Alexandria database"}, "ground_state": {"method": "r²SCAN", "program": "dft", "energy_above_hull_meV_per_atom": 64}, "notes_on_the_results": {"notes": ["By their coarse meshes of k-points, the list's energies can be several meV off.", "Spins are opposed in all of the Fe–Fe pairs at 3.66 Å and in all at 5.06 Å. The spins form alternating (111) layers, 2.6 Å apart. The pairs that N bridges at over 140° are Fe–N–Fe at 3.66 Å (180°), all opposed.", "This is the lowest state found from 11 collinear starts. The list's distances and energies, per Fe, are from rougher runs with fewer k-points, on the structure relaxed from parallel spins. With the two compared states relaxed and with the full k-points, this state lies 253 meV per Fe below parallel spins. The list leaves out further states, from −225 up."]}}